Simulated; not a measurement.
{"formula": "LiTbS2", "space_group": "R-3m", "property": "relaxed structure and formation energy", "method": {"name": "r²SCAN", "program": "our DFT code", "known_error": "On compounds of trivalent lanthanides with 4f in the core in our tests, it missed measured volumes by 1.5% and five formation enthalpies by 0.1 eV per atom on average. Its competing phases and elements may have used any of our builds. Put on one zero, their energies agreed within 0.13 meV per atom in nine of ten, but about one magnetic run in fifty ended in another state."}, "notes": ["A learned potential took the relaxation's first steps, and DFT finished it. No distortion of lower symmetry was looked for, except any that an order of spins or orbitals brings, so the crystal may be unstable against one.", "The hull is built from a list of measured and predicted phases of these elements, in the same method. Most of those were relaxed by a learned potential and then loosely by DFT, which in a few left the potential's cell as it was.", "The relaxed crystal is itself among the listed phases, one from the Materials Project.", "Tb is calculated as trivalent, with its 4f electrons held in the core, so their moment and levels are left out. Its PAW file is pslibrary's, regenerated with an added f projector that was set by agreement with VASP.", "Holding 4f in the core leaves false steps in formation energy from one lanthanide to the next. The energy above the hull mostly cancels these steps. A frozen 4f shell overstates the lanthanides' contraction. In our r²SCAN tests against measured cells, insulators' volumes were typically 2% too large with Pr or Nd and 1 to 2% too small with Dy to Tm, against 0.5% too large with Y, La or Lu.", "The gap in r²SCAN is usually too narrow, but the 4f levels that are left out, above all Pr's and Tb's, can really lie inside a wide gap, and make the real one narrower still."], "values": {"formation_energy_eV_per_atom": -2.118, "energy_above_hull_meV_per_atom": 0, "band_gap_eV": 2.29, "gap_is_direct": false, "least_direct_gap_eV": 3.27, "density_g_per_cm3": 4.63, "volume_Å3_per_atom": 20.6, "magnetic_order_without_4f_moments": "none", "dimensions_of_bonding": 3, "is_polar": false, "nearest_neighbours_Å": {"Li–S": 2.74, "Tb–S": 2.74}, "neighbours": {"Li": "6 S at 2.74 Å [LiS₆ octahedron]", "Tb": "6 S at 2.74 Å [TbS₆ octahedron]", "S": "3 Li at 2.74 Å and 3 Tb at 2.74 Å"}, "shortest_distances_of_other_pairs_Å": {"Li–Tb": 3.83, "Li–Li": 3.92, "Tb–Tb": 3.92}, "lowest_mixture_of_other_formulas": [{"formula": "Tb2S3", "space_group": "Pnma", "share_of_atoms": 0.625, "formation_energy_eV_per_atom": -2.41, "structure_is_from": "the Materials Project"}, {"formula": "Li2S", "space_group": "Fm-3m", "share_of_atoms": 0.375, "formation_energy_eV_per_atom": -1.511, "structure_is_from": "the Materials Project"}], "energy_above_that_mixture_meV_per_atom": -45}, "structure": {"cell": {"a": 3.925, "c": 18.534}, "sites": [["Li", "3a", 0, 0, 0], ["Tb", "3b", 0, 0, 0.5], ["S", "6c", 0, 0, 0.2501]], "relaxed_in": "r²SCAN", "before_relaxation": {"source": "a calculated one from the Materials Project", "space_group": "R-3m", "cell": {"a": 3.92, "c": 18.419}, "sites": [["Li", "3a", 0, 0, 0], ["Tb", "3b", 0, 0, 0.5], ["S", "6c", 0, 0, 0.2506]]}}, "notes_on_the_results": {"notes": ["Through its 6 S, Li shares edges with 6 Li and 6 Tb, and corners with 6 Tb. Through its 6 S, Tb shares edges with 6 Li and 6 Tb, and corners with 6 Li.", "The formation energy is relative to bcc Li, hcp Tb (taken without spin, though weak 5d moments would lower that metal by about 20 meV per atom in r²SCAN with 4f frozen) and orthorhombic S₈.", "Learned potentials relaxed some other structures of this formula and put them higher, and DFT didn't calculate them, so one may still be lower. The nearest are in space groups I4_1/amd and P6_3/mmc, and are estimated to lie about 5 and 55 meV per atom higher.", "No moments survive from a start with parallel spins.", "The band gap is indirect, from a point near k = (0.04, 0.01, 0) to the zone-boundary point k = (0, 0.5, 1). The least direct gap lies at the zone-boundary point k = (0, 0.5, 1). Here k is in the reciprocal axes of the conventional cell."]}, "run_times": {"relaxation_and_ground_state": ["The learned potential PET-OMat, first guess at the structure, which DFT may not use (4 atoms): 8 s on 4 vCPUs (AMD EPYC).", "Our DFT code, r²SCAN single point, 2 runs (4 atoms): 3 s (108 k-points, spin-polarised) and 6 s (500 k-points) on 4 vCPUs.", "Our DFT code, r²SCAN relaxation (4 atoms, 108 k-points, 6 steps): 10 s on 4 vCPUs (AMD EPYC 9R45).", "Our DFT code, r²SCAN single point with band energies, 4 runs (4 atoms, 108 k-points): from 2 s (bands at 16 k-points) to 4 s (bands at 88 k-points) on 4 vCPUs (AMD EPYC 9R45), summing to 12 s.", "Together these used 2.6 vCPU-minutes."]}}